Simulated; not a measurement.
{"formula": "CaRh2GaGe", "space_group": "P4/nmm", "property": "electric field gradients and quadrupole couplings", "method": {"name": "r²SCAN", "program": "dft", "known_error": "In our tests on 74 crystals, 83 quadrupole couplings of various elements lay typically 10% from the measured ones, and within 25% four times in five, though small ones can be far off."}, "notes": ["The gradients are for atoms at rest. Vzz is the tensor's principal value of largest size. A coupling is the size of eQVzz/h, for the isotope's tabulated quadrupole moment Q (Stone, IAEA, INDC(NDS)-0833, 2021). A site's number counts its element's sites in the structure's order."], "caution": "Some of these results are doubtful; see the notes after them.", "values": {"sites": {"Ca": {"Vzz_1e21_V_per_m2": 0.73, "asymmetry": 0.0, "isotope": "43Ca", "quadrupole_coupling_size_MHz": 0.722, "highest_NQR_line_MHz": 0.155}, "Rh1": {"Vzz_1e21_V_per_m2": 4.11, "asymmetry": 0.0}, "Rh2": {"Vzz_1e21_V_per_m2": -3.32, "asymmetry": 0.0}, "Ga": {"Vzz_1e21_V_per_m2": -1.27, "asymmetry": 0.0, "Vzz_axis": "along c", "isotope": "69Ga", "quadrupole_coupling_size_MHz": 5.27, "highest_NQR_line_MHz": 2.64}, "Ge": {"Vzz_1e21_V_per_m2": -5.34, "asymmetry": 0.0, "isotope": "73Ge", "quadrupole_coupling_size_MHz": 25.3, "highest_NQR_line_MHz": 4.22}}}, "structure": {"origin_choice": 2, "cell": {"a": 4.175, "c": 10.201}, "sites": [["Ca", "2c", 0.25, 0.25, 0.2484], ["Rh", "2a", 0.75, 0.25, 0], ["Rh", "2c", 0.25, 0.25, 0.6352], ["Ga", "2b", 0.75, 0.25, 0.5], ["Ge", "2c", 0.25, 0.25, 0.8739]], "relaxed_in": "r²SCAN", "starting_structure": "a calculated one from the Open Quantum Materials Database"}, "ground_state": {"method": "r²SCAN", "program": "dft", "energy_above_hull_meV_per_atom": 0, "magnetic_order": "none"}, "notes_on_the_results": {"notes": ["At Ga, a coarser mesh of k-points changes the gradient by 7%.", "By Löwdin's projections, Ga's p orbital along the axis of Vzz holds 0.77 electrons, and the two across it 0.68 each on average. These counts move charge from anions to cations, so they compare only between sites with like neighbours, and to about 0.03 electron. In our tests an imbalance of under 0.2 electron followed the gradient poorly.", "At Ca, Rh1, Rh2 and Ge, a coarser mesh of k-points may change the gradient by up to a quarter, or by 0.04 × 10²¹ V/m² where it is small."]}, "run_times": {"this_property": ["r²SCAN single point with electric field gradients (10 atoms, 2,250 k-points): 21 s on 16 vCPUs (AMD EPYC).", "r²SCAN single point with electric field gradients (10 atoms, 1,024 k-points): 28 s on 4 vCPUs (AMD EPYC).", "r²SCAN single point (10 atoms, 486 k-points): 15 s on 4 vCPUs (AMD EPYC).", "Together these used 8.5 vCPU-minutes."]}}